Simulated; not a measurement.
{"formula": "CoCl2·2H2O", "space_group": "C2/m", "property": "refractive index and optical absorption", "method": {"name": "r²SCAN+U+rVV10 by independent particles, moved to HSE06's gap, without excitons, local fields, phonons or spin–orbit coupling", "program": "dft", "known_error": "We have no test on magnets, and in our tests on 54 other crystals with direct gaps over 1.2 eV, it missed the refractive index measured below the gap by 3% on average."}, "notes": ["In a magnet one shift for all transitions is crude, and those within an ion's own shell, which colour many such crystals, are missing. Local fields would lower the index and the absorption most for light polarised perpendicular to its chains.", "The onsets share the error of HSE06's gap. In our tests on 44 magnetic insulators of 3d metals, HSE06 missed the measured gap, mostly an edge of absorption, by 0.7 eV on average, and was usually too wide.", "The remaining notes are on the crystal's structure and ground state.", "In our tests on oxides, the gap in r²SCAN with a U missed measured ones by 0.5 eV on average, and was about as often too wide as too narrow.", "r²SCAN+U+rVV10 can choose the wrong magnetic order, or give one to a crystal that really has none."], "values": {"refractive_index_at_long_wavelengths": 1.69, "electronic_permittivity": 2.86, "refractive_index_at_589_nm": 1.71, "refractive_index_at_589_nm_by_polarisation": {"along b": 1.68, "at 41° from a": 1.7, "at 49° from c": 1.76}, "birefringence_at_long_wavelengths": 0.072, "birefringence_at_589_nm": 0.076, "abbe_number": 47, "onset_of_direct_absorption_at_1_per_μm_eV": 4.94, "onset_above_band_gap_eV": 0.36, "onset_of_direct_absorption_at_10_per_μm_eV": 6.14, "direct_absorption_at_589_nm_per_μm": 0, "efficiency_of_an_ideal_solar_cell_0.5_μm_thick_by_direct_absorption_percent": 0.0}, "measured": ["Measured: refractive index 1.62."], "structure": {"cell": {"a": 7.231, "b": 8.457, "c": 3.51, "beta": 97.61}, "sites": [["Co", "2a", 0, 0, 0], ["O", "4g", 0, 0.2395, 0], ["H", "8j", 0.09, 0.3074, 0.1532], ["Cl", "4i", 0.2419, 0, 0.5619]], "relaxed_in": "r²SCAN+U+rVV10 (U = 2.3 eV on Co)", "starting_structure": "a measured one from the Crystallography Open Database"}, "ground_state": {"method": "r²SCAN+U+rVV10", "program": "dft", "energy_above_hull_meV_per_atom": 2, "magnetic_order": "antiferromagnetic"}, "notes_on_the_results": {"notes": ["Every transition is moved up by 1.22 eV, which makes the least direct gap 4.71 eV, as in HSE06. The band gap in HSE06 is 4.58 eV, and without phonons nothing is absorbed between the two.", "The transition across r²SCAN+U+rVV10's least direct gap is forbidden or nearly so: its Kane energy 2|p|²/m is under 0.01 eV. The first transition at that point whose mean Kane energy is 1 eV or more lies 1.55 eV higher.", "Some polarisation reaches 1 per μm at 4.92 eV, and each has done so by 5.30 eV. But they don't all reach it at once until 5.48 eV.", "Up to 12 eV, the mean ε₂, smoothed, has peaks of 1.2 at 6.3 eV, 1.2 at 7.4 eV and 3.5 at 10.6 eV."]}, "run_times": {"this_property": ["HSE06 single point with band energies (18 atoms, 45 k-points, bands at 10 k-points, spin-polarised): 55 s on 16 vCPUs (AMD EPYC).", "r²SCAN+U+rVV10 single point with independent-particle optics, 2 runs (18 atoms, 192 k-points, spin-polarised): 50 s (1 k-point for the optics, 38 empty bands) and 4.9 min (59 empty bands) on 16 vCPUs (AMD EPYC).", "Together these used 1.8 vCPU-hours."]}}